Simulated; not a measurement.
{"formula": "Tl4Ta2S11", "space_group": "P-1", "property": "relaxed structure and ground state", "method": {"name": "vdW-DF3-opt2", "program": "VASP 6.6.1", "in_general": "The crystal is relaxed with density functional theory in VASP, a plane-wave PAW code, using vdW-DF3-opt2, a nonlocal van der Waals functional, with spin. DFT starts from a learned potential's guess (PET-MAD or PET-OMat) where that lies near the starting structure, and from the starting structure too where the guess goes far. A few collinear magnetic orders are tried wherever a moment survives, and the relaxation keeps the starting symmetry unless such an order lowers it. All this is at 0 K, for perfectly ordered crystals, without zero-point energy, spin–orbit coupling or a Hubbard U. VASP gives the energies, forces and stresses, and our own optimiser moves the atoms and the cell, with the stress corrected for the finite cutoff.", "caveats": ["Spin–orbit coupling, which is left out, may narrow this gap. In our tests on 202 insulators with thallium, pooled over methods from PBE and r²SCAN to hybrids and G₀W₀, it took 0.15 eV off the gap in the median, and up to 1.0."]}, "values": {"volume_Å3_per_atom": 25.4, "density_g_per_cm3": 5.89, "formation_energy_eV_per_atom": -0.608, "band_gap_eV": 1.33, "least_direct_gap_eV": 1.39, "magnetic_order": "none"}, "structure": {"cell": {"a": 7.708, "b": 8.829, "c": 13.294, "alpha": 73.12, "beta": 88.51, "gamma": 86.11}, "sites": [["Tl", "2i", 0.0022, 0.28, 0.3846], ["Tl", "2i", 0.2495, 0.5874, 0.9188], ["Tl", "2i", 0.2794, 0.0265, 0.9309], ["Tl", "2i", 0.4367, 0.24, 0.5206], ["Ta", "2i", 0.1661, 0.8905, 0.3106], ["Ta", "2i", 0.383, 0.6324, 0.1984], ["S", "2i", 0.0315, 0.3198, 0.6167], ["S", "2i", 0.0943, 0.9301, 0.749], ["S", "2i", 0.1023, 0.5582, 0.1548], ["S", "2i", 0.1092, 0.8034, 0.1333], ["S", "2i", 0.1391, 0.1405, 0.1688], ["S", "2i", 0.2289, 0.9618, 0.4579], ["S", "2i", 0.2318, 0.599, 0.39], ["S", "2i", 0.3816, 0.5137, 0.6857], ["S", "2i", 0.4571, 0.3459, 0.2561], ["S", "2i", 0.4701, 0.8691, 0.248], ["S", "2i", 0.4812, 0.2955, 0.9644]], "relaxed_in": "vdW-DF3-opt2", "starting_structure": "a measured one from the Crystallography Open Database", "before_relaxation": {"space_group": "P-1", "cell": {"a": 7.837, "b": 8.902, "c": 13.176, "alpha": 72.69, "beta": 88.74, "gamma": 85.67}, "sites": [["Tl", "2i", 0.0016, 0.2809, 0.382], ["Tl", "2i", 0.249, 0.5836, 0.9148], ["Tl", "2i", 0.2805, 0.0342, 0.9317], ["Tl", "2i", 0.4362, 0.2377, 0.5264], ["Ta", "2i", 0.1626, 0.8912, 0.3095], ["Ta", "2i", 0.3792, 0.6347, 0.1955], ["S", "2i", 0.027, 0.3195, 0.6167], ["S", "2i", 0.0966, 0.9327, 0.7501], ["S", "2i", 0.104, 0.5601, 0.1519], ["S", "2i", 0.107, 0.8018, 0.13], ["S", "2i", 0.1286, 0.1423, 0.1677], ["S", "2i", 0.2274, 0.9607, 0.4554], ["S", "2i", 0.2299, 0.5995, 0.3903], ["S", "2i", 0.3858, 0.5087, 0.6865], ["S", "2i", 0.4588, 0.3504, 0.2578], ["S", "2i", 0.4595, 0.8722, 0.243], ["S", "2i", 0.4888, 0.2976, 0.967]]}}, "measured": ["Measured at an unlisted temperature: a = 7.837 Å, b = 8.902 Å, c = 13.176 Å, α = 72.69°, β = 88.74° and γ = 85.67° (Teske and Bensch, Zeitschrift für anorganische und allgemeine Chemie 627, 385, 2001; COD 1535383). The relaxed volume is 1.3% smaller. In the measured cell, the relaxed fractional coordinates put every atom within 0.11 Å of its measured place."], "notes_on_the_results": {"notes": ["Relaxed Tl₄Ta₂S₁₁: space group P-1, 34 atoms in the primitive cell, 25.40 Å³ per atom, 5.89 g/cm³", "Neighbours: Tl1 has 9 S at 3.05 to 3.55 Å and 1 Tl at 3.79 Å [2 more S at 3.83 to 3.87 Å]. Tl2 has 7 S at 2.95 to 3.46 Å [1 more S at 3.70 Å]. Tl3 has 6 S at 2.99 to 3.28 Å [1 more S at 3.70 Å]. Tl4 has 9 S at 3.00 to 3.70 Å, 1 Ta at 3.76 Å and 1 Tl at 3.79 Å [1 more S at 4.41 Å]. Ta1 and Ta2 have 7 S at 2.30 to 2.74 Å [distorted TaS₇ pentagonal bipyramid]. S1, S2, S3 and S8 have 1 S at 2.10 to 2.12 Å, 1 Ta at 2.43 to 2.47 Å (S–S–Ta 64 to 67°) and 3 Tl at 3.05 to 3.52 Å. S4 has 1 S at 2.10 Å, 2 Ta at 2.53 and 2.74 Å and 2 Tl at 3.15 and 3.28 Å. S5 has 1 S at 2.12 Å, 1 Ta at 2.45 Å (S–S–Ta 65°) and 1 Tl at 3.55 Å. S6 and S11 have 1 Ta at 2.30 to 2.31 Å and 4 Tl at 2.95 to 3.33 Å. S7 has 1 S at 2.10 Å, 2 Ta at 2.50 and 2.72 Å and 3 Tl (1 at 3.40, 1 at 3.44 and 1 at 3.45 Å). S9 has 1 S at 2.12 Å, 1 Ta at 2.45 Å (S–S–Ta 64°) and 2 Tl at 3.16 and 3.37 Å. S10 has 2 Ta at 2.48 and 2.50 Å (86° apart) and 2 Tl at 2.99 and 3.04 Å. The shortest Ta–Ta distance is 3.40 Å.", "Formation energy: −0.608 eV per atom, from hcp Tl (space group P6_3/mmc), bcc Ta (space group Im-3m) and orthorhombic S₈ (space group Fddd).", "Magnetism: no moments survive from a start with parallel spins.", "Band gap (vdW-DF3-opt2): 1.33 eV, indirect, from a point near k = (−0.15, 0.22, 0.03) to a point near k = (−0.23, 0.44, 0.51). At their nearest, the two edges' k-points lie 0.26 Å⁻¹ apart. The least direct gap is 1.39 eV, at a point near k = (−0.23, 0.44, 0.51). Spin–orbit coupling, which is left out, may narrow this gap. In our tests on 202 insulators with thallium, pooled over methods from PBE and r²SCAN to hybrids and G₀W₀, it took 0.15 eV off the gap in the median, and up to 1.0. Here k is in the reciprocal axes of the conventional cell."]}, "run_times": {"this_calculation": ["The learned potential PET-MAD, first guess at the structure, which DFT may not use (34 atoms): 15 s on 4 vCPUs (Intel Xeon).", "VASP, vdW-DF3-opt2 single point (34 atoms, 8 k-points, spin-polarised, light settings): 6.5 min on 32 vCPUs (Intel Xeon).", "The learned potential PET-OMat, finite-difference Hessian to precondition DFT's relaxation, 2 runs (34 atoms): 13 to 17 s each on 4 vCPUs (Intel Xeon).", "VASP, vdW-DF3-opt2 relaxation, 2 runs (34 atoms): 34 min (24 k-points, 3 steps) and 51 min (8 k-points, 7 steps) on 32 vCPUs (Intel Xeon).", "VASP, vdW-DF3-opt2 single point with band energies (34 atoms, 18 k-points, bands at 189 k-points): 67 min on 32 vCPUs (Intel Xeon).", "Together these used 84 vCPU-hours."]}}